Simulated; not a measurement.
{"formula": "CuV2O6", "space_group": "P-1", "property": "band gap", "method": {"name": "HSE06, without phonons or spin–orbit coupling", "program": "dft", "known_error": "In our tests on nine magnetic oxides of copper, HSE06's gap was always wider than the measured one, by 1.4 eV on average."}, "notes": ["The least direct gap is taken within one spin.", "HSE06's band edges were sought on its k-mesh, at points where the ground state's bands lie at or near their edges, and where its own levels pointed to a narrower gap. So a place that symmetry doesn't fix is usually taken from those bands, and is only rough.", "Excitations within a partly filled d shell can absorb light far below this gap.", "Coordinates of k are in the reciprocal axes of the conventional cell.", "The remaining notes are on the crystal's structure and ground state.", "r²SCAN can choose the wrong magnetic order, or give one to a crystal that really has none."], "caution": "The crystal's structure or ground state is in some doubt; see the notes after the results.", "structure": {"cell": {"a": 3.592, "b": 4.904, "c": 6.681, "alpha": 77.6, "beta": 86.51, "gamma": 73.87}, "sites": [["Cu", "1a", 0, 0, 0], ["V", "2i", 0.2122, 0.548, 0.681], ["O", "2i", 0.081, 0.8651, 0.752], ["O", "2i", 0.2856, 0.2825, 0.8877], ["O", "2i", 0.2733, 0.4688, 0.3986]], "relaxed_in": "r²SCAN", "starting_structure": "a calculated one from the Materials Project"}, "values": {"band_gap_eV": 3.32, "gap_type": "between opposite spins", "valence_top_at": "zone-boundary point k = (0.5, 0.5, 0)", "conduction_bottom_at": "near k = (0.36, 0.25, 0.35)", "least_direct_gap_eV": 3.73, "least_direct_gap_at": "near k = (0.33, 0.33, 0.33)", "sizes_of_the_largest_moments_within_atomic_spheres_μB": {"Cu": 0.75}}, "measured": ["Measured: ordered moment 0.7 μB (triclinic, for Cu, 0 K, powder neutron diffraction with NMR extrapolation).", "Measured: ordered moment 0.72 μB (for Cu, assuming one of two possible magnetic structures, extrapolated to 0 K, by neutron diffraction, on a powder)."], "ground_state": {"method": "r²SCAN", "program": "dft", "energy_above_hull_meV_per_atom": 0, "band_gap_eV": 1.35, "magnetic_order": "ferromagnetic", "kind_of_order_is_decided_in_this_method": false}, "notes_on_the_results": {"notes": ["The valence top is in the majority spin, and the conduction bottom in the other.", "The remaining notes are on the crystal's structure and ground state.", "The magnetic order is undecided, since the lowest states are too close to rank with confidence.", "The gap depends on the order: in r²SCAN and on the same k-points, another state, with opposed spins and no net moment, has a gap that is 0.07 eV wider."]}, "run_times": {"this_property": ["HSE06 single point with band energies (9 atoms, 72 k-points, bands at 4 k-points, spin-polarised): 1.8 min on 16 vCPUs (Intel Xeon)."]}}